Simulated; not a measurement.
{"series": "A molecule breaks one of a surface atom's bonds (the etchant: HF; the surface: β-Si₃N₄(0001) with 6.0 NH₂ and 6.0 NH per nm²; the site: 1; the bond: to CF₃; the atom's end groups: (CF₃); the atom's bonds to the solid: 3)", "what_changes": "the proton's relay", "about": "These values are gathered from the members' own records, and the series may have further members that aren't given here. A pair of members is compared in the methods that have both. The methods disagree on it if two put it in opposite orders, each by more than any stated margin, and it's otherwise too close to tell if one is within that margin. Signs are counted likewise. A percentage is null where the mean size is within the margin. Agreement between methods doesn't show that they're right.", "quantities": [{"quantity": "the barrier from the lowest earlier minimum on the surface to the saddle, in eV", "methods_and_checks": ["Plane-wave PAW DFT on slabs in VASP 6.6.1, with no zero-point terms. A learned potential proposed the structures, r²SCAN+rVV10 converged them, and any other method is a single point on those. Where 17 saddles from the same search were set against experiments, mostly for small molecules on silicon and metals, r²SCAN+rVV10's energy from the gas was off by 0.38 eV on average (70% of their mean size), and too low in 16. Against seven measured activation energies of eliminations from silanes, halodisilanes and germanes in the gas, r²SCAN+rVV10 with zero-point terms was off by 0.18 eV on average (8%), and missed our mark on the changes between like reactions (0.28 eV off, or about 100% of their mean size). On those molecules ωB97M-V (7%) and CCSD(T) (5%) met our marks. The highest step of one atom's removal didn't predict the measured activation energies of eight whole etches of Si and SiO₂, and missed our mark. Three of those, all by halogens or their atoms, had a stage for which no path to a stable product was found, and the other five were off by 0.8 eV on average (about 80%). These checks, and any counts of repeated searches, are from calculations in our DFT code, another code. The quickest 26 of 28 steps that were searched afresh in both codes had the same sort of outcome, though in one a search found only a part of the path. Their r²SCAN+rVV10 barriers and other energies differed by a mean 0.018 eV (under 2%), and by at most 0.05 eV but for two reaction energies (0.13 and 0.28 eV), whose searches probably found different products. The other 2 weren't compared. RPBE has no dispersion term, so can put a state that dispersion binds, as it does a large adsorbed molecule, far too high. The methods' agreement is therefore also counted without it. A value “on a cluster” is a hybrid's on the slab, corrected to the named method on a cluster that is cut from it, and so isn't independent of that hybrid's."], "members": [{"member": "H₂O", "note": "Its own record lists a doubt. In its adsorbed complex a proton is shared or has passed to a base.", "r²SCAN+rVV10": 3.07, "HSE06-D3(BJ)": 3.16, "rev-vdW-DF2": 2.91, "RPBE": 2.62, "ωB97M-V on a cluster": 3.21}, {"member": "none", "note": "Its own record lists a doubt.", "r²SCAN+rVV10": 2.7, "CCSD(T) on a cluster": 2.92, "HSE06-D3(BJ)": 2.75, "rev-vdW-DF2": 2.48, "RPBE": 2.24, "ωB97M-V on a cluster": 2.74}], "agreement": {"margin": 0.03, "all methods but RPBE and ωB97M-V on a cluster and CCSD(T) on a cluster": {"on_each_member's_sign": {"agree": 2, "disagree": 0}, "on_each_pair's_order": {"agree": 1, "disagree": 0}}, "all methods": {"on_each_member's_sign": {"agree": 2, "disagree": 0}, "on_each_pair's_order": {"agree": 1, "disagree": 0}}, "HSE06-D3(BJ) against r²SCAN+rVV10": {"on_each_member's_sign": {"agree": 2, "disagree": 0}, "on_each_pair's_order": {"agree": 1, "disagree": 0}, "mean_difference": 0.07, "mean_absolute_difference_as_percent_of_the_mean_size": 2.4, "mean_absolute_difference_in_changes_between_members_as_percent_of_their_mean_size": 10.8}, "rev-vdW-DF2 against r²SCAN+rVV10": {"on_each_member's_sign": {"agree": 2, "disagree": 0}, "on_each_pair's_order": {"agree": 1, "disagree": 0}, "mean_difference": -0.19, "mean_absolute_difference_as_percent_of_the_mean_size": 6.6, "mean_absolute_difference_in_changes_between_members_as_percent_of_their_mean_size": 16.2}, "RPBE against r²SCAN+rVV10": {"on_each_member's_sign": {"agree": 2, "disagree": 0}, "on_each_pair's_order": {"agree": 1, "disagree": 0}, "mean_difference": -0.455, "mean_absolute_difference_as_percent_of_the_mean_size": 15.8, "mean_absolute_difference_in_changes_between_members_as_percent_of_their_mean_size": 2.7}, "ωB97M-V on a cluster against r²SCAN+rVV10": {"on_each_member's_sign": {"agree": 2, "disagree": 0}, "on_each_pair's_order": {"agree": 1, "disagree": 0}, "mean_difference": 0.09, "mean_absolute_difference_as_percent_of_the_mean_size": 3.1, "mean_absolute_difference_in_changes_between_members_as_percent_of_their_mean_size": 27.0}}}, {"quantity": "the largest rise on the whole way from the reactants to the products, any desorption included, in eV", "methods_and_checks": ["Plane-wave PAW DFT on slabs in VASP 6.6.1, with no zero-point terms. A learned potential proposed the structures, r²SCAN+rVV10 converged them, and any other method is a single point on those. Where 17 saddles from the same search were set against experiments, mostly for small molecules on silicon and metals, r²SCAN+rVV10's energy from the gas was off by 0.38 eV on average (70% of their mean size), and too low in 16. Against seven measured activation energies of eliminations from silanes, halodisilanes and germanes in the gas, r²SCAN+rVV10 with zero-point terms was off by 0.18 eV on average (8%), and missed our mark on the changes between like reactions (0.28 eV off, or about 100% of their mean size). On those molecules ωB97M-V (7%) and CCSD(T) (5%) met our marks. The highest step of one atom's removal didn't predict the measured activation energies of eight whole etches of Si and SiO₂, and missed our mark. Three of those, all by halogens or their atoms, had a stage for which no path to a stable product was found, and the other five were off by 0.8 eV on average (about 80%). These checks, and any counts of repeated searches, are from calculations in our DFT code, another code. The quickest 26 of 28 steps that were searched afresh in both codes had the same sort of outcome, though in one a search found only a part of the path. Their r²SCAN+rVV10 barriers and other energies differed by a mean 0.018 eV (under 2%), and by at most 0.05 eV but for two reaction energies (0.13 and 0.28 eV), whose searches probably found different products. The other 2 weren't compared. RPBE has no dispersion term, so can put a state that dispersion binds, as it does a large adsorbed molecule, far too high. The methods' agreement is therefore also counted without it. A value “on a cluster” is a hybrid's on the slab, corrected to the named method on a cluster that is cut from it, and so isn't independent of that hybrid's."], "members": [{"member": "H₂O", "note": "Its own record lists a doubt. In its adsorbed complex a proton is shared or has passed to a base.", "r²SCAN+rVV10": 3.07, "HSE06-D3(BJ)": 3.16, "rev-vdW-DF2": 2.91, "RPBE": 2.62, "ωB97M-V on a cluster": 3.21}, {"member": "none", "note": "Its own record lists a doubt.", "r²SCAN+rVV10": 2.7, "CCSD(T) on a cluster": 2.92, "HSE06-D3(BJ)": 2.75, "rev-vdW-DF2": 2.48, "RPBE": 2.24, "ωB97M-V on a cluster": 2.74}], "agreement": {"margin": 0.03, "all methods but RPBE and ωB97M-V on a cluster and CCSD(T) on a cluster": {"on_each_member's_sign": {"agree": 2, "disagree": 0}, "on_each_pair's_order": {"agree": 1, "disagree": 0}}, "all methods": {"on_each_member's_sign": {"agree": 2, "disagree": 0}, "on_each_pair's_order": {"agree": 1, "disagree": 0}}, "HSE06-D3(BJ) against r²SCAN+rVV10": {"on_each_member's_sign": {"agree": 2, "disagree": 0}, "on_each_pair's_order": {"agree": 1, "disagree": 0}, "mean_difference": 0.07, "mean_absolute_difference_as_percent_of_the_mean_size": 2.4, "mean_absolute_difference_in_changes_between_members_as_percent_of_their_mean_size": 10.8}, "rev-vdW-DF2 against r²SCAN+rVV10": {"on_each_member's_sign": {"agree": 2, "disagree": 0}, "on_each_pair's_order": {"agree": 1, "disagree": 0}, "mean_difference": -0.19, "mean_absolute_difference_as_percent_of_the_mean_size": 6.6, "mean_absolute_difference_in_changes_between_members_as_percent_of_their_mean_size": 16.2}, "RPBE against r²SCAN+rVV10": {"on_each_member's_sign": {"agree": 2, "disagree": 0}, "on_each_pair's_order": {"agree": 1, "disagree": 0}, "mean_difference": -0.455, "mean_absolute_difference_as_percent_of_the_mean_size": 15.8, "mean_absolute_difference_in_changes_between_members_as_percent_of_their_mean_size": 2.7}, "ωB97M-V on a cluster against r²SCAN+rVV10": {"on_each_member's_sign": {"agree": 2, "disagree": 0}, "on_each_pair's_order": {"agree": 1, "disagree": 0}, "mean_difference": 0.09, "mean_absolute_difference_as_percent_of_the_mean_size": 3.1, "mean_absolute_difference_in_changes_between_members_as_percent_of_their_mean_size": 27.0}}}, {"quantity": "the saddle's energy from the gas, in eV", "methods_and_checks": ["Plane-wave PAW DFT on slabs in VASP 6.6.1, with no zero-point terms. A learned potential proposed the structures, r²SCAN+rVV10 converged them, and any other method is a single point on those. Where 17 saddles from the same search were set against experiments, mostly for small molecules on silicon and metals, r²SCAN+rVV10's energy from the gas was off by 0.38 eV on average (70% of their mean size), and too low in 16. Against seven measured activation energies of eliminations from silanes, halodisilanes and germanes in the gas, r²SCAN+rVV10 with zero-point terms was off by 0.18 eV on average (8%), and missed our mark on the changes between like reactions (0.28 eV off, or about 100% of their mean size). On those molecules ωB97M-V (7%) and CCSD(T) (5%) met our marks. The highest step of one atom's removal didn't predict the measured activation energies of eight whole etches of Si and SiO₂, and missed our mark. Three of those, all by halogens or their atoms, had a stage for which no path to a stable product was found, and the other five were off by 0.8 eV on average (about 80%). These checks, and any counts of repeated searches, are from calculations in our DFT code, another code. The quickest 26 of 28 steps that were searched afresh in both codes had the same sort of outcome, though in one a search found only a part of the path. Their r²SCAN+rVV10 barriers and other energies differed by a mean 0.018 eV (under 2%), and by at most 0.05 eV but for two reaction energies (0.13 and 0.28 eV), whose searches probably found different products. The other 2 weren't compared. RPBE has no dispersion term, so can put a state that dispersion binds, as it does a large adsorbed molecule, far too high. The methods' agreement is therefore also counted without it. A value “on a cluster” is a hybrid's on the slab, corrected to the named method on a cluster that is cut from it, and so isn't independent of that hybrid's."], "members": [{"member": "H₂O", "note": "Its own record lists a doubt. In its adsorbed complex a proton is shared or has passed to a base.", "r²SCAN+rVV10": 1.59, "HSE06-D3(BJ)": 1.82, "rev-vdW-DF2": 1.51, "RPBE": 1.89, "ωB97M-V on a cluster": 1.96}, {"member": "none", "note": "Its own record lists a doubt.", "r²SCAN+rVV10": 1.93, "CCSD(T) on a cluster": 2.42, "HSE06-D3(BJ)": 2.11, "rev-vdW-DF2": 1.79, "RPBE": 1.91, "ωB97M-V on a cluster": 2.19}], "agreement": {"margin": 0.03, "all methods but RPBE and ωB97M-V on a cluster and CCSD(T) on a cluster": {"on_each_member's_sign": {"agree": 2, "disagree": 0}, "on_each_pair's_order": {"agree": 1, "disagree": 0}}, "all methods": {"on_each_member's_sign": {"agree": 2, "disagree": 0}, "on_each_pair's_order": {"agree": 0, "disagree": 0, "too_close_to_tell": 1}}, "HSE06-D3(BJ) against r²SCAN+rVV10": {"on_each_member's_sign": {"agree": 2, "disagree": 0}, "on_each_pair's_order": {"agree": 1, "disagree": 0}, "mean_difference": 0.205, "mean_absolute_difference_as_percent_of_the_mean_size": 11.6, "mean_absolute_difference_in_changes_between_members_as_percent_of_their_mean_size": 14.7}, "rev-vdW-DF2 against r²SCAN+rVV10": {"on_each_member's_sign": {"agree": 2, "disagree": 0}, "on_each_pair's_order": {"agree": 1, "disagree": 0}, "mean_difference": -0.11, "mean_absolute_difference_as_percent_of_the_mean_size": 6.2, "mean_absolute_difference_in_changes_between_members_as_percent_of_their_mean_size": 17.6}, "RPBE against r²SCAN+rVV10": {"on_each_member's_sign": {"agree": 2, "disagree": 0}, "on_each_pair's_order": {"agree": 0, "disagree": 0, "too_close_to_tell": 1}, "mean_difference": 0.14, "mean_absolute_difference_as_percent_of_the_mean_size": 9.1, "mean_absolute_difference_in_changes_between_members_as_percent_of_their_mean_size": 94.1}, "ωB97M-V on a cluster against r²SCAN+rVV10": {"on_each_member's_sign": {"agree": 2, "disagree": 0}, "on_each_pair's_order": {"agree": 1, "disagree": 0}, "mean_difference": 0.315, "mean_absolute_difference_as_percent_of_the_mean_size": 17.9, "mean_absolute_difference_in_changes_between_members_as_percent_of_their_mean_size": 32.4}}}, {"quantity": "the adsorption energy, in eV", "methods_and_checks": ["Plane-wave PAW DFT on slabs in VASP 6.6.1, with no zero-point terms. A learned potential proposed the structures, r²SCAN+rVV10 converged them, and any other method is a single point on those. Where 17 saddles from the same search were set against experiments, mostly for small molecules on silicon and metals, r²SCAN+rVV10's energy from the gas was off by 0.38 eV on average (70% of their mean size), and too low in 16. Against seven measured activation energies of eliminations from silanes, halodisilanes and germanes in the gas, r²SCAN+rVV10 with zero-point terms was off by 0.18 eV on average (8%), and missed our mark on the changes between like reactions (0.28 eV off, or about 100% of their mean size). On those molecules ωB97M-V (7%) and CCSD(T) (5%) met our marks. The highest step of one atom's removal didn't predict the measured activation energies of eight whole etches of Si and SiO₂, and missed our mark. Three of those, all by halogens or their atoms, had a stage for which no path to a stable product was found, and the other five were off by 0.8 eV on average (about 80%). These checks, and any counts of repeated searches, are from calculations in our DFT code, another code. The quickest 26 of 28 steps that were searched afresh in both codes had the same sort of outcome, though in one a search found only a part of the path. Their r²SCAN+rVV10 barriers and other energies differed by a mean 0.018 eV (under 2%), and by at most 0.05 eV but for two reaction energies (0.13 and 0.28 eV), whose searches probably found different products. The other 2 weren't compared. RPBE has no dispersion term, so can put a state that dispersion binds, as it does a large adsorbed molecule, far too high. The methods' agreement is therefore also counted without it. A value “on a cluster” is a hybrid's on the slab, corrected to the named method on a cluster that is cut from it, and so isn't independent of that hybrid's."], "members": [{"member": "H₂O", "note": "Its own record lists a doubt. In its adsorbed complex a proton is shared or has passed to a base.", "r²SCAN+rVV10": -1.48, "HSE06-D3(BJ)": -1.34, "rev-vdW-DF2": -1.4, "RPBE": -0.73, "ωB97M-V on a cluster": -1.25}, {"member": "none", "note": "Its own record lists a doubt.", "r²SCAN+rVV10": -0.77, "CCSD(T) on a cluster": -0.5, "HSE06-D3(BJ)": -0.64, "rev-vdW-DF2": -0.68, "RPBE": -0.32, "ωB97M-V on a cluster": -0.55}], "agreement": {"margin": 0.03, "all methods but RPBE and ωB97M-V on a cluster and CCSD(T) on a cluster": {"on_each_member's_sign": {"agree": 2, "disagree": 0}, "on_each_pair's_order": {"agree": 1, "disagree": 0}}, "all methods": {"on_each_member's_sign": {"agree": 2, "disagree": 0}, "on_each_pair's_order": {"agree": 1, "disagree": 0}}, "HSE06-D3(BJ) against r²SCAN+rVV10": {"on_each_member's_sign": {"agree": 2, "disagree": 0}, "on_each_pair's_order": {"agree": 1, "disagree": 0}, "mean_difference": 0.135, "mean_absolute_difference_as_percent_of_the_mean_size": 12.0, "mean_absolute_difference_in_changes_between_members_as_percent_of_their_mean_size": 1.4}, "rev-vdW-DF2 against r²SCAN+rVV10": {"on_each_member's_sign": {"agree": 2, "disagree": 0}, "on_each_pair's_order": {"agree": 1, "disagree": 0}, "mean_difference": 0.085, "mean_absolute_difference_as_percent_of_the_mean_size": 7.6, "mean_absolute_difference_in_changes_between_members_as_percent_of_their_mean_size": 1.4}, "RPBE against r²SCAN+rVV10": {"on_each_member's_sign": {"agree": 2, "disagree": 0}, "on_each_pair's_order": {"agree": 1, "disagree": 0}, "mean_difference": 0.6, "mean_absolute_difference_as_percent_of_the_mean_size": 53.3, "mean_absolute_difference_in_changes_between_members_as_percent_of_their_mean_size": 42.3}, "ωB97M-V on a cluster against r²SCAN+rVV10": {"on_each_member's_sign": {"agree": 2, "disagree": 0}, "on_each_pair's_order": {"agree": 1, "disagree": 0}, "mean_difference": 0.225, "mean_absolute_difference_as_percent_of_the_mean_size": 20.0, "mean_absolute_difference_in_changes_between_members_as_percent_of_their_mean_size": 1.4}}}, {"quantity": "the reaction energy, in eV", "methods_and_checks": ["Plane-wave PAW DFT on slabs in VASP 6.6.1, with no zero-point terms. A learned potential proposed the structures, r²SCAN+rVV10 converged them, and any other method is a single point on those. Where 17 saddles from the same search were set against experiments, mostly for small molecules on silicon and metals, r²SCAN+rVV10's energy from the gas was off by 0.38 eV on average (70% of their mean size), and too low in 16. Against seven measured activation energies of eliminations from silanes, halodisilanes and germanes in the gas, r²SCAN+rVV10 with zero-point terms was off by 0.18 eV on average (8%), and missed our mark on the changes between like reactions (0.28 eV off, or about 100% of their mean size). On those molecules ωB97M-V (7%) and CCSD(T) (5%) met our marks. The highest step of one atom's removal didn't predict the measured activation energies of eight whole etches of Si and SiO₂, and missed our mark. Three of those, all by halogens or their atoms, had a stage for which no path to a stable product was found, and the other five were off by 0.8 eV on average (about 80%). These checks, and any counts of repeated searches, are from calculations in our DFT code, another code. The quickest 26 of 28 steps that were searched afresh in both codes had the same sort of outcome, though in one a search found only a part of the path. Their r²SCAN+rVV10 barriers and other energies differed by a mean 0.018 eV (under 2%), and by at most 0.05 eV but for two reaction energies (0.13 and 0.28 eV), whose searches probably found different products. The other 2 weren't compared. RPBE has no dispersion term, so can put a state that dispersion binds, as it does a large adsorbed molecule, far too high. The methods' agreement is therefore also counted without it. A value “on a cluster” is a hybrid's on the slab, corrected to the named method on a cluster that is cut from it, and so isn't independent of that hybrid's. A relay comes back unchanged, so it can't change this energy. Any differences here only show which forms of the surface and the product each case's search found."], "members": [{"member": "H₂O", "note": "Its own record lists a doubt. In its adsorbed complex a proton is shared or has passed to a base.", "r²SCAN+rVV10": -1.75, "HSE06-D3(BJ)": -1.77, "rev-vdW-DF2": -1.65, "RPBE": -2.05, "ωB97M-V on a cluster": -1.78}, {"member": "none", "note": "Its own record lists a doubt.", "r²SCAN+rVV10": -1.75, "CCSD(T) on a cluster": -1.86, "HSE06-D3(BJ)": -1.77, "rev-vdW-DF2": -1.65, "RPBE": -2.05, "ωB97M-V on a cluster": -1.78}], "agreement": {"margin": 0.03, "all methods but RPBE and ωB97M-V on a cluster and CCSD(T) on a cluster": {"on_each_member's_sign": {"agree": 2, "disagree": 0}, "on_each_pair's_order": {"agree": 0, "disagree": 0, "too_close_to_tell": 1}}, "all methods": {"on_each_member's_sign": {"agree": 2, "disagree": 0}, "on_each_pair's_order": {"agree": 0, "disagree": 0, "too_close_to_tell": 1}}, "HSE06-D3(BJ) against r²SCAN+rVV10": {"on_each_member's_sign": {"agree": 2, "disagree": 0}, "on_each_pair's_order": {"agree": 0, "disagree": 0, "too_close_to_tell": 1}, "mean_difference": -0.02, "mean_absolute_difference_as_percent_of_the_mean_size": 1.1, "mean_absolute_difference_in_changes_between_members_as_percent_of_their_mean_size": null}, "rev-vdW-DF2 against r²SCAN+rVV10": {"on_each_member's_sign": {"agree": 2, "disagree": 0}, "on_each_pair's_order": {"agree": 0, "disagree": 0, "too_close_to_tell": 1}, "mean_difference": 0.1, "mean_absolute_difference_as_percent_of_the_mean_size": 5.7, "mean_absolute_difference_in_changes_between_members_as_percent_of_their_mean_size": null}, "RPBE against r²SCAN+rVV10": {"on_each_member's_sign": {"agree": 2, "disagree": 0}, "on_each_pair's_order": {"agree": 0, "disagree": 0, "too_close_to_tell": 1}, "mean_difference": -0.3, "mean_absolute_difference_as_percent_of_the_mean_size": 17.1, "mean_absolute_difference_in_changes_between_members_as_percent_of_their_mean_size": null}, "ωB97M-V on a cluster against r²SCAN+rVV10": {"on_each_member's_sign": {"agree": 2, "disagree": 0}, "on_each_pair's_order": {"agree": 0, "disagree": 0, "too_close_to_tell": 1}, "mean_difference": -0.03, "mean_absolute_difference_as_percent_of_the_mean_size": 1.7, "mean_absolute_difference_in_changes_between_members_as_percent_of_their_mean_size": null}}}]}